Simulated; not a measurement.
{"formula": "CaPu3Br8", "space_group": "R-3m", "property": "relaxed structure and formation energy", "method": {"name": "r²SCAN+rVV10", "program": "dft", "known_error": "On compounds of Pa to Cm in our tests, with or without rVV10, it missed over 50 measured formation enthalpies by 0.07 to 0.08 eV per atom and 147 volumes by 2.2% on average."}, "notes": ["A learned potential took the relaxation's first steps, and DFT finished it. No distortion of lower symmetry was looked for, except any that an order of spins or orbitals brings, so the crystal may be unstable against one.", "The hull is built from a list of measured and predicted phases of these elements, in the same method. Most of those were relaxed by a learned potential and then loosely by DFT, which in a few left the potential's cell as it was.", "In our tests the cohesive energies of Th to Cm missed by up to 1 eV per atom.", "The density takes Pu's mass number as 244.", "A label such as Br1 counts that element's sites, in the structure's order.", "The formation energy is relative to fcc Ca, distorted δ-Pu (not its usual form, antiferromagnetic in r²SCAN+rVV10, unlike the real metal) and solid Br₂.", "Our list of phases has no other structure of this formula, so none was compared.", "A partly filled 5f shell has several states in r²SCAN, and a calculation can end in one that is up to 0.1 eV per atom above the lowest, with another gap and another ranking of the magnetic orders. In our tests, r²SCAN's volumes for metals with moments on plutonium ran from 6% too small to 10% too large. In our tests, r²SCAN put plutonium's dihalides, Pu₂Cl₅ and Pu₂Br₅ 50 to 150 meV per atom below mixtures of the metal and the trihalide. That is doubtful, since a study of the phase diagram of Pu and PuCl₃ found no lower chloride (Los Alamos report LADC-5728).", "The moments on plutonium are the spins alone, without the orbital moment, which opposes the spin and is usually as large or larger. The real moments on plutonium, and their order, may be quite different, and in many such metals they vanish. With five 5f electrons plutonium's real moment is about 1 μB at most, and with six it is zero, so a larger spin here doesn't mean a larger real moment.", "Plutonium has no stable isotope, so this crystal is radioactive.", "Without a U, r²SCAN+rVV10 can turn an insulating oxide or halide with moments into a metal.", "r²SCAN+rVV10 can give a metal moments that are too large, or that the real one lacks, and can choose the wrong order."], "caution": "Some of these results are doubtful; see the notes after them.", "values": {"formation_energy_eV_per_atom": -1.893, "energy_above_hull_meV_per_atom": 44, "cohesive_energy_eV_per_atom": 3.99, "band_gap_eV": 0.0, "states_at_fermi_level_per_eV_per_atom": 0.18, "unenhanced_sommerfeld_coefficient_mJ_per_K2_per_mol_of_atoms": 0.42, "density_g_per_cm3": 5.82, "volume_Å3_per_atom": 33.55, "magnetic_order": "ferromagnetic", "kind_of_order_is_decided_in_this_method": false, "net_moment_μB_per_formula_unit": 18.0, "formation_energy_with_spin_orbit_eV_per_atom": -1.812, "band_gap_with_spin_orbit_eV": 0.0, "states_at_fermi_level_with_spin_orbit_per_eV_per_atom": null, "dimensions_of_bonding": 2, "is_polar": false, "nearest_neighbours_Å": {"Ca–Br": 2.9, "Pu–Br": 2.98}, "neighbours": {"Ca": "6 Br at 2.90 Å [CaBr₆ octahedron]", "Pu": "6 Br (2 at 2.98 and 4 at 3.00 Å) [PuBr₆ octahedron, angles 83 to 97°]", "Br1": "3 Pu at 2.98 Å", "Br2": "1 Ca at 2.90 Å and 2 Pu at 3.00 Å"}, "lowest_mixture_of_other_formulas": [{"formula": "Pu3Br7", "space_group": "P6_3mc", "share_of_atoms": 0.714, "formation_energy_eV_per_atom": -1.907, "structure_is_from": "Alexandria"}, {"formula": "CaBr2", "space_group": "R-3m", "share_of_atoms": 0.25, "formation_energy_eV_per_atom": -2.298, "structure_is_from": "Alexandria"}, {"formula": "Pu", "share_of_atoms": 0.036}], "energy_above_that_mixture_meV_per_atom": 44}, "structure": {"cell": {"a": 8.686, "c": 18.488}, "sites": [["Ca", "3a", 0, 0, 0], ["Pu", "9e", 0.5, 0, 0], ["Br", "6c", 0, 0, 0.2461], ["Br", "18h", 0.1611, 0.8389, 0.0858]], "relaxed_in": "r²SCAN+rVV10", "before_relaxation": {"source": "a calculated one from the Alexandria database", "space_group": "R-3m", "cell": {"a": 8.536, "c": 20.779}, "sites": [["Ca", "3a", 0, 0, 0], ["Pu", "9e", 0.5, 0, 0], ["Br", "6c", 0, 0, 0.2527], ["Br", "18h", 0.163, 0.837, 0.0794]]}}, "notes_on_the_results": {"notes": ["The values with spin–orbit coupling rest on a further run, with no atom moved and the spins started along c. All the others leave it out. With Pa to Cm we haven't tested the coupling's effect on the formation energy against measurement, and it can differ much between functionals and between programs. The states vary steeply with energy near the Fermi level, so their average can be far from the density at that level itself.", "The states at the Fermi level are averaged over about 0.1 eV. Its bands overlap so little that this average may be what gives it most of them, so they and the Sommerfeld coefficient are only rough.", "Through its 6 Br, Ca shares edges with 6 Pu. Through its 6 Br, Pu shares edges with 2 Ca and 4 Pu.", "The strongest bonds, judged by their lengths, form layers, and the shortest contact between those is Br–Br at 3.83 Å.", "The CaBr₂ in the mixture lies 7 meV per atom below a measured form, which is in space group Pnnm (COD 4031227).", "The magnetic order is undecided, since the lowest states are too close to rank with confidence.", "It has no gap, as the valence and conduction bands overlap, by at least 0.03 eV. DFT can miss strong correlation in the 5f bands of plutonium, so the real states at the Fermi level may be quite different.", "With spin–orbit coupling it has no gap, as the valence and conduction bands, of both spins together, overlap by at least 0.22 eV. Without it there is none, as they overlap by at least 0.03 eV. The two overlaps come from different k-points, so a change in them needn't all be the coupling's."]}, "run_times": {"relaxation_and_ground_state": ["The learned potential PET-OMat, first guess at the structure, which DFT may not use (12 atoms): 12 s on 4 vCPUs (AMD EPYC).", "r²SCAN+rVV10 single point, 2 runs (12 atoms, spin-polarised): 2.8 min (25 k-points) and 7.2 min (4×4×4 k-mesh, light settings) on 4 vCPUs (Intel Xeon).", "r²SCAN+rVV10 single point, 13 runs (spin-polarised, light settings): from 15 s (12 atoms, 80 k-points) to 4.9 min (48 atoms, 32 k-points) on 16 vCPUs, summing to 21 min.", "r²SCAN+rVV10 relaxation, 5 runs (spin-polarised): from 44 s (12 atoms, 98 k-points, 2 steps) to 7.8 min (12 atoms, 108 k-points, 12 steps) on 16 vCPUs, summing to 22 min.", "r²SCAN+rVV10 single point with band energies, 3 runs (12 atoms, 400 k-points, spin-polarised): from 64 s (bands at 25 k-points) to 3.5 min (bands at 91 k-points) on 16 vCPUs, summing to 6.9 min.", "r²SCAN+rVV10 single point with density of states (12 atoms, 4×4×4 k-mesh, 8×8×8 k-mesh for the density of states, spin-polarised): 2.3 min on 16 vCPUs (Intel Xeon).", "r²SCAN+rVV10+SOC single point with density of states (12 atoms, 4×4×4 k-mesh, 8×8×8 k-mesh for the density of states): 6.9 min on 16 vCPUs (Intel Xeon).", "r²SCAN+rVV10+SOC single point with band energies (12 atoms, 4×4×4 k-mesh, bands at 15 k-points): 6.5 min on 16 vCPUs (Intel Xeon).", "Together these used 18 vCPU-hours."]}}